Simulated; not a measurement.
{"material": "an amorphous solid of 100.0% C by atoms, at 2.8 g/cm³", "nominal_atomic_percent": {"C": 100.0}, "how_its_cells_were_made": "Learned potentials (NEPs) cooled 6 melts of about 100 atoms (starting temperature 5000 to 5200 K) at 180 to 730 K/ps, at the stated density. Of several coolings of each, the amorphous one of lowest energy was annealed by the learned potential PET-MAD. The amorphous ones were 3 from NEP89. VASP, in r²SCAN+rVV10 without spin, then relaxed each glass's atoms at 0 K. Springs hindered gas molecules from forming while it was hot. The density is an input. So fast a quench leaves far more dangling bonds than a real film has, and the composition may really crystallise or unmix.", "cell": "Number 3 of 3. One cell's values scatter about the glass's.", "atoms_in_the_cell": {"C": 100}, "structure": {"method": "A learned potential's quench, last relaxed in r²SCAN+rVV10 by our DFT code.", "cubic_cell_side_angstrom": 8.931, "positions_angstrom": {"C": [[0.28, 3.12, 7.96], [7.57, 3.16, 3.38], [1.38, 5.25, 2.94], [3.52, 7.17, 1.33], [0.14, 7.45, 6.98], [3.52, 8.7, 4.14], [1.92, 4.18, 0.62], [0.22, 1.41, 2.36], [6.84, 3.35, 4.73], [7.85, 4.26, 5.72], [6.76, 5.39, 2.4], [2.43, 7.37, 2.14], [8.76, 5.21, 1.11], [5.42, 3.62, 0.39], [2.45, 3.2, 3.5], [5.89, 5.99, 1.28], [8.0, 7.1, 8.07], [5.97, 8.65, 4.97], [5.82, 5.09, 0.01], [1.66, 4.49, 5.51], [6.08, 1.66, 1.42], [7.12, 7.83, 5.32], [4.13, 2.62, 7.9], [2.98, 0.28, 8.91], [8.92, 8.37, 3.82], [6.89, 2.41, 7.17], [5.3, 7.21, 3.11], [8.28, 8.83, 5.02], [4.88, 5.13, 4.25], [1.67, 1.61, 5.12], [7.7, 6.92, 6.58], [1.18, 4.88, 1.49], [1.09, 6.35, 6.91], [7.05, 3.81, 2.15], [4.04, 3.33, 0.24], [4.5, 7.14, 5.59], [2.49, 6.23, 3.24], [2.33, 3.7, 6.66], [5.86, 1.03, 5.25], [5.94, 8.22, 2.23], [0.26, 2.22, 4.75], [6.88, 2.04, 5.6], [4.11, 0.52, 6.76], [7.16, 7.97, 0.0], [1.55, 8.46, 1.84], [0.52, 0.08, 2.73], [3.52, 3.82, 2.6], [7.37, 4.61, 8.48], [7.59, 1.14, 7.63], [0.77, 5.43, 7.84], [4.84, 5.79, 7.95], [3.71, 7.92, 0.15], [7.97, 3.84, 0.9], [5.71, 2.51, 8.18], [6.04, 1.35, 0.12], [8.46, 5.72, 8.59], [1.69, 5.94, 5.71], [4.46, 2.88, 5.55], [4.76, 7.9, 4.36], [7.53, 5.71, 5.73], [0.81, 2.02, 7.22], [4.7, 1.5, 3.02], [1.47, 4.17, 4.02], [1.61, 0.14, 5.5], [8.6, 2.28, 3.36], [3.13, 3.69, 1.13], [1.8, 0.51, 0.81], [8.87, 2.71, 0.4], [3.83, 5.33, 3.04], [8.13, 5.85, 2.23], [4.32, 7.95, 6.75], [4.53, 6.3, 2.02], [5.26, 3.62, 4.41], [6.44, 7.48, 1.11], [3.89, 3.61, 6.73], [2.55, 1.96, 3.99], [3.57, 1.14, 7.85], [4.63, 1.51, 5.73], [2.39, 8.22, 4.84], [5.68, 0.71, 2.38], [5.83, 3.09, 1.75], [0.5, 7.05, 4.01], [6.99, 6.42, 4.73], [3.56, 1.02, 3.65], [0.67, 1.68, 1.05], [8.78, 1.01, 6.84], [6.92, 0.36, 8.5], [6.1, 5.98, 3.66], [1.83, 2.32, 6.43], [4.47, 5.05, 6.81], [0.39, 8.7, 6.23], [4.41, 7.25, 7.97], [1.44, 4.14, 8.03], [0.35, 3.79, 5.06], [8.2, 1.39, 5.45], [4.82, 3.0, 2.92], [0.18, 6.07, 3.16], [1.92, 6.84, 4.56], [7.8, 3.66, 7.27], [4.48, 5.77, 5.58]]}}, "density": {"method": "It's an input.", "g_per_cm3": 2.8}, "pressure": {"method": "The static pressure at that density, in r²SCAN+rVV10 by our DFT code.", "known_error": "It was within 1.5 GPa of VASP's in 19 films. It depends on the quench, and isn't a prediction of a deposited film's stress.", "gpa": 3.8}, "thermal_conductivity": {"method": "Calculated by the harmonic theory of Allen and Feldman, in r²SCAN+rVV10 without spin, by our plane-wave PAW DFT code. That relaxed the cell's atoms again at its volume, to 0.003 eV/Å, and found its force constants by perturbation theory, at 500 eV and the k-point (¼, ¼, ¼). They were interpolated to 4×4×4 wavevectors. The long-ranged forces of the Born charges are left out in this cell, where the filled and empty levels at that k-point, which may be a defect's, lie within 0.5 eV, and the levels there are smeared by 0.05 eV. A mode's diffusivity sums its couplings to the others by the heat flux, and we gave that sum's delta function a Gaussian's standard deviation of 2.9 meV, which is four spacings of the lower half of the modes. The modes have Bose–Einstein statistics, and the structure is frozen at every temperature. Anharmonicity, the long free paths of sound waves, any electrons' heat and a film's interfaces are left out.", "known_error": "It failed its check, and can read far too low. For 17 films of silicon nitride, silicon and carbon at room temperature, it gave a median 0.7 of the measured value, and 0.4 to 1.0 for eight in ten. It told them apart no better than one constant does. Hydrogenated silicon came out at a third of the measured value, and a bulk diamond-like carbon at under a tenth. Three carbon films read 0.8 to 1.5 at room temperature, and 0.4 to 0.9 at 100 K.", "cautions": ["Some of these results are doubtful; see the notes after them."], "at_300_k_w_per_m_k": 2.09, "along_x_y_and_z_at_300_k_w_per_m_k": [1.66, 2.46, 2.15], "by_temperature_w_per_m_k": {"100 K": 0.453, "150 K": 0.88, "200 K": 1.32, "250 K": 1.74, "300 K": 2.09, "400 K": 2.63, "500 K": 2.99, "600 K": 3.23}, "notes_on_the_results": {"cautions": ["In this cell, halving or doubling the Gaussian changes the value at 300 K by 12%.", "In this cell, halving or doubling the Gaussian changes the value at 100 K by 39%."]}}, "notes_on_the_results": {"remarks": ["3 of the 6 melts ended with crystallites or stacked layers, and are left out."]}, "run_times": ["r²SCAN+rVV10 relaxation, perturbation theory and Allen–Feldman sums in our DFT code (100 atoms): 321 s on 16 vCPUs (AMD EPYC)."]}